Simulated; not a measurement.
{"formula": "YCoIrB2", "space_group": "I-4m2", "property": "Bader charges", "method": {"name": "r²SCAN, with Bader's analysis of the density", "program": "our DFT code", "known_error": "In our tests on over 100 crystals, our DFT code's and VASP's mean charges of an element differed by 0.01 e in the median, and by about 0.3 e at most, in perchlorates, where our DFT code's match a calculation with all the electrons."}, "notes": ["A Bader charge is not an oxidation state: in a salt it's usually smaller, and in an alloy it also counts how the atoms share the space.", "Our own script averages the atoms' charges, and gives any maximum of the density on a bond between two like atoms of a non-metal or metalloid to those atoms.", "Electrons between the atoms, as in an electride, count as an atom's unless the density has a maximum there.", "The values leave out spin–orbit coupling.", "The remaining notes are on the crystal's structure and ground state.", "r²SCAN puts the magnetic metals Cr, Fe and Co too low in energy beside many of their compounds, so one that has been made can seem unstable, most of all where that element is among its competing phases."], "structure": {"cell": {"a": 3.689, "c": 9.534}, "sites": [["Y", "2a", 0, 0, 0], ["Co", "2c", 0, 0.5, 0.25], ["Ir", "2d", 0, 0.5, 0.75], ["B", "4e", 0, 0, 0.3514]], "relaxed_in": "r²SCAN", "starting_structure": "a calculated one from the Alexandria database"}, "values": {"mean_charges_e": {"Y": 1.8, "Co": -0.05, "Ir": -1.07, "B": -0.34}, "mean_basin_volumes_Å3": {"Y": 14.1, "Co": 11.4, "Ir": 18.4, "B": 10.5}}, "ground_state": {"method": "r²SCAN", "program": "our DFT code", "energy_above_hull_meV_per_atom": 31, "magnetic_order": "none"}, "run_times": {"this_property": ["Our DFT code, r²SCAN single point with Bader charges (5 atoms, 1,600 k-points): 21 s on 4 vCPUs (AMD EPYC)."]}}